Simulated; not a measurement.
{"formula": "Pr3WO6Cl3", "space_group": "P6_3/m", "property": "refractive index and optical absorption", "method": {"name": "r²SCAN by independent particles, moved to HSE06's gap, without excitons, local fields, phonons or spin–orbit coupling", "program": "our DFT code"}, "notes": ["If p, d or f levels of W form a band edge, spin–orbit coupling mixes them, which can brighten a weak or forbidden transition, though not one that parity forbids, and can shrink the spread between polarisations. The 4f electrons of Pr are held in the core, so every transition from or to them is missing, and the real crystal can absorb light below these onsets.", "The onsets share the error of HSE06's gap. In our tests on 35 oxides of early transition metals to which it gave over 4 eV, HSE06's gap was always wider than the measured one, mostly an edge of absorption, by 1.0 eV on average.", "The remaining notes are on the crystal's structure and ground state.", "Pr is calculated as trivalent, with its 4f electrons held in the core, so their moment and levels are left out. Its PAW file is pslibrary's, regenerated with an added f projector that was set by agreement with VASP.", "Pr's filled 4f level can really lie above the anions' bands, and narrow the gap greatly.", "The gap in r²SCAN is usually too narrow, unless a real 4f level lies inside it.", "The ground state's values with spin–orbit coupling are our DFT code's without it, plus the changes that VASP finds in r²SCAN, since our DFT code can't add it with our PAW files that hold 4f electrons in the core."], "structure": {"cell": {"a": 9.366, "c": 5.401}, "sites": [["Pr", "6h", 0.4045, 0.0905, 0.25], ["W", "2c", "1/3", "2/3", 0.25], ["O", "12i", 0.1624, 0.5255, 0.0211], ["Cl", "6h", 0.0478, 0.8073, 0.25]], "relaxed_in": "r²SCAN", "starting_structure": "a calculated one from the Materials Project"}, "values": {"refractive_index_at_long_wavelengths": 2.09, "electronic_permittivity": 4.36, "refractive_index_at_589_nm": 2.13, "refractive_index_at_589_nm_by_polarisation": {"across c": 2.1, "along c": 2.19}, "birefringence_at_long_wavelengths": 0.083, "birefringence_at_589_nm": 0.094, "abbe_number": 35, "onset_of_direct_absorption_at_1_per_μm_eV": 4.54, "onset_above_band_gap_eV": 0.03, "onset_of_direct_absorption_at_10_per_μm_eV": 4.92, "direct_absorption_at_589_nm_per_μm": 0, "efficiency_of_an_ideal_solar_cell_0.5_μm_thick_by_direct_absorption_percent": 0.0}, "ground_state": {"method": "r²SCAN", "program": "our DFT code", "energy_above_hull_meV_per_atom": 0, "magnetic_order_without_4f_moments": "none"}, "notes_on_the_results": {"notes": ["Every transition is moved up by 1.04 eV, which makes the least direct gap 4.51 eV, as in HSE06. That is also its band gap.", "The transition across r²SCAN's least direct gap, at M, is weak: its Kane energy 2|p|²/m is 0.13 eV, as a mean over polarisations (0.00 across c and 0.40 along c). That is summed over the 2 transitions within about 0.03 eV of the lowest. The first transition at that point whose mean Kane energy is 1 eV or more lies 2.03 eV higher.", "Some polarisation reaches 1 per μm at 4.52 eV, and at 4.78 eV all of them do, a spread of 0.26 eV. By axis, it is first reached at 4.78 eV across c and 4.52 eV along c.", "Up to 12 eV, the mean ε₂, smoothed, has peaks of 3.5 at 6.9 eV, 8.0 at 8.6 eV and 7.5 at 9.6 eV."], "on_the_method": {"known_error": "We have no test with 4f electrons held in the core, and in our tests on 54 other crystals with direct gaps over 1.2 eV, it missed the refractive index measured below the gap by 3% on average."}}, "run_times": {"this_property": ["Our DFT code, HSE06 single point with band energies (26 atoms, 16 k-points, bands at 3 k-points): 2.2 min on 16 vCPUs (AMD EPYC).", "Our DFT code, r²SCAN single point with independent-particle optics, 2 runs (26 atoms, 45 k-points): 27 s (1 k-point for the optics, 83 empty bands) and 15 min (125 empty bands) on 4 vCPUs (AMD EPYC).", "Together these used 96 vCPU-minutes."]}}